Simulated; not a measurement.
{"material": "OsO₂ on GaN(10-10)", "family": "contacts to nitride semiconductors", "design": {"semiconductor": "GaN", "face": "(10-10)", "contact": "OsO2"}, "name": "OsO₂ on GaN(10-10)", "semiconductor": "GaN", "semiconductor_face": "(10-10)", "contact": "OsO2", "contact_structure": "relaxed from COD 9007542", "contact_space_group": "P4_2/mnm", "spin": "none, so any magnetic order is left out", "terminating_element": null, "segregated_element": null, "method": "Periodic cells of alternating semiconductor and contact, each with two interfaces and its own orientation of the contact, which takes the strain. The learned potential PET-MAD chose each cell's endings and arrangement. Our DFT code then relaxed all but the semiconductor's middle in r²SCAN (PAW, 480 eV). A barrier joins r²SCAN's Fermi level to the bulk's HSE06 band edges through the electrostatic potential in that middle, with spin–orbit coupling in the valence edge. It and the interface energy are means of the cell's two interfaces. The interface energy is against the bulk semiconductor and the strained contact, whose strain energy is the learned potential's, at the chemical potentials given, which are in the middle of any range that is left free, and against the pure element for any added atoms. That with no reservoir has each cell at the potentials that favour it least, of those that the two crystals allow. A relaxation has settled once its forces are under 0.12 eV/Å and the next step promises under 0.03 eV, or once they are under 0.35 eV/Å and two steps have gained under 0.03 eV.", "check_against_measurements": {"summary": "This method failed its comparison with measurements on such contacts. Against published electron barriers of 13 contacts on GaN and AlN, it was 1.16 eV off (root mean square), though studies of n-type and p-type layers differ by more than that among themselves. Within one study, the difference between two contacts was 1.00 eV off, which is worse than the 0.42 eV of predicting none. AlGaN₂, BN, most compounds and interface energies are unchecked. That comparison came before the search was made to favour stoichiometric faces, and a rerun of most of its cases was still worse than predicting none. The calculated gaps of GaN and AlN are 3.15 and 5.61 eV, against a measured 3.43 (Liu et al., MRS Proceedings) and 6.02 (Physical Review B 82, 075208, 2010). So these values are this method's, and aren't known to be a real contact's.", "properties": {}}, "notes": ["with one cell, the barrier is that of the arrangement found, and another search could give a different one", "every interface is clean and at 0 K; the search lets the outer 3 to 4 Å of each crystal mix, which for a reactive metal can take up most or all of the contact, as that may be only 11 Å thick", "the search is short and can miss the lowest arrangement, and the barriers have no image lowering or band bending", "the k-mesh is shifted to leave out the zone's centre, so states at a band's very edge aren't sampled; a negative barrier means that the Fermi level lies in the band, and its size is rough", "VASP supplied the band edges' small steps from the k-mesh to the true extrema, and the spin–orbit shift", "in choosing the cells, any more or less N than a stoichiometric face has was priced at whichever end of the semiconductor's range of chemical potentials favours it least"], "electron_barrier_eV": 0.91, "hole_barrier_eV": 2.24, "hse06_band_gap_eV": 3.15, "interface_energy_J_per_m2": 0.33, "interface_energy_with_no_reservoir_J_per_m2": 1.03, "values_are": "means over the cells", "cells_without_a_result": 0, "barrier_standard_error_eV": 0.27, "barrier_standard_error_is": "from the 0.27 eV by which such a contact's cells usually scatter", "chemical_potentials_against_the_elements_eV": {"Ga": -0.65, "N": -0.65, "Os": -1.57, "O": -0.79}, "cells": [{"contact_face": "(210)", "contact_strains_percent": [4.0, -0.1], "area_angstrom2": 66.2, "formula": "Ga68N64O56Os26", "electron_barrier_eV": 0.91, "hole_barrier_eV": 2.24, "interface_energy_J_per_m2": 0.33, "rough_electron_barriers_at_the_semiconductors_upper_and_lower_faces_from_the_field_in_its_middle_eV": [1.16, 0.67], "k_mesh": [4, 4, 1], "largest_force_eV_per_angstrom": 0.184, "relaxation_settled": true, "thickest_mixed_layer_angstrom": 0.2, "contact_atoms": 82, "contact_atoms_over_3.6_angstrom_from_the_semiconductors": 46, "structure_from_the_learned_potential": {"lattice_angstrom": [[6.377, 0.0, 0.0], [0.0, 10.388, 0.0], [1.661, -3.722, 36.299]], "species": ["O", "O", "O", "O", "Os", "Os", "O", "O", "O", "O", "Os", "Os", "O", "O", "O", "O", "Os", "Os", "O", "O", "Ga", "O", "Ga", "O", "Ga", "N", "N", "Ga", "N", "N", "Ga", "Ga", "N", "Ga", "Ga", "N", "N", "N", "Ga", "Ga", "Ga", "N", "N", "Ga", "N", "N", "Ga", "Ga", "N", "N", "N", "Ga", "Ga", "N", "Ga", "Ga", "Ga", "N", "Ga", "N", "Ga", "N", "Ga", "N", "Ga", "N", "Ga", "N", "Ga", "N", "Ga", "N", "Ga", "N", "Ga", "N", "Ga", "N", "Ga", "N", "Ga", "N", "Ga", "N", "Ga", "N", "Ga", "N", "Ga", "N", "Ga", "N", "Ga", "N", "Ga", "N", "Ga", "N", "Ga", "N", "Ga", "N", "Ga", "N", "Ga", "N", "Ga", "N", "Ga", "N", "Ga", "N", "Ga", "N", "Ga", "N", "Ga", "N", "Ga", "N", "Ga", "Ga", "N", "N", "Ga", "Ga", "N", "N", "N", "N", "Ga", "Ga", "N", "N", "Ga", "Ga", "Ga", "Ga", "N", "N", "Ga", "Ga", "N", "N", "N", "N", "Ga", "Ga", "Ga", "Ga", "N", "N", "O", "O", "Ga", "Ga", "O", "O", "Os", "Os", "O", "O", "O", "O", "Os", "Os", "O", "O", "O", "O", "Os", "Os", "O", "O", "O", "O", "Os", "Os", "O", "O", "O", "O", "Os", "Os", "O", "O", "O", "O", "Os", "Os", "O", "O", "O", "O", "Os", "Os", "O", "O", "O", "O", "Os", "Os", "O", "O", "O", "O", "Os", "Os", "O", "O", "O", "O", "Os", "Os"], "cartesian_positions_angstrom": [[4.007, 6.955, -14.802], [0.814, 6.958, -14.777], [2.251, 1.176, -14.306], [5.457, 1.185, -14.305], [2.443, 8.106, -14.433], [5.598, 8.115, -14.4], [5.513, 4.612, -14.03], [2.343, 4.618, -14.029], [3.982, 9.264, -13.896], [0.813, 9.209, -13.621], [3.851, 0.743, -13.181], [0.666, 0.829, -13.146], [3.81, 2.616, -12.596], [0.633, 2.691, -12.602], [2.566, 7.39, -12.549], [5.836, 7.371, -12.546], [2.223, 3.811, -12.217], [5.401, 3.825, -12.21], [5.396, 0.332, -11.96], [2.193, 0.316, -11.934], [1.023, 8.163, -11.921], [0.657, 4.988, -11.763], [4.21, 7.233, -11.745], [3.998, 5.294, -11.658], [4.906, 10.289, -10.188], [4.985, 3.254, -10.17], [1.809, 3.212, -10.158], [1.734, 10.417, -10.108], [4.593, 8.305, -10.149], [1.399, 8.464, -10.097], [1.445, 5.098, -9.964], [4.642, 5.096, -9.823], [0.101, 0.608, -9.256], [0.158, 2.56, -9.293], [3.365, 2.553, -9.29], [3.352, 0.597, -9.245], [6.26, 5.849, -9.12], [3.016, 5.861, -9.116], [6.221, 7.775, -9.148], [3.015, 7.8, -9.139], [0.038, 10.392, -7.371], [0.059, 3.211, -7.411], [3.251, 3.211, -7.41], [3.24, 10.394, -7.357], [6.322, 8.436, -7.346], [3.133, 8.442, -7.339], [6.346, 5.161, -7.286], [3.13, 5.163, -7.285], [1.633, 0.634, -6.465], [4.826, 0.638, -6.452], [4.741, 5.825, -6.423], [1.643, 2.588, -6.465], [4.834, 2.592, -6.46], [1.552, 5.832, -6.402], [4.738, 7.784, -6.418], [1.546, 7.791, -6.412], [4.788, 0.005, -4.596], [4.775, 8.435, -4.599], [4.779, 5.185, -4.578], [4.79, 3.232, -4.617], [1.598, 0.008, -4.599], [1.586, 8.439, -4.596], [1.59, 5.182, -4.569], [1.602, 3.229, -4.62], [3.188, 7.792, -3.682], [3.188, 5.836, -3.682], [3.188, 2.599, -3.682], [3.188, 0.642, -3.682], [6.377, 7.792, -3.682], [6.377, 5.836, -3.682], [6.377, 2.599, -3.682], [6.377, 0.642, -3.682], [6.377, 0.002, -1.841], [6.377, 8.433, -1.841], [6.377, 5.196, -1.841], [6.377, 3.239, -1.841], [3.188, 0.002, -1.841], [3.188, 8.433, -1.841], [3.188, 5.196, -1.841], [3.188, 3.239, -1.841], [4.783, 7.792, -0.92], [4.783, 5.836, -0.92], [4.783, 2.599, -0.92], [4.783, 0.642, -0.92], [1.594, 7.792, -0.92], [1.594, 5.836, -0.92], [1.594, 2.599, -0.92], [1.594, 0.642, -0.92], [1.594, 0.002, 0.92], [1.594, 8.433, 0.92], [1.594, 5.196, 0.92], [1.594, 3.239, 0.92], [4.783, 0.002, 0.92], [4.783, 8.433, 0.92], [4.783, 5.196, 0.92], [4.783, 3.239, 0.92], [6.377, 7.792, 1.841], [6.377, 5.836, 1.841], [6.377, 2.599, 1.841], [6.377, 0.642, 1.841], [3.188, 7.792, 1.841], [3.188, 5.836, 1.841], [3.188, 2.599, 1.841], [3.188, 0.642, 1.841], [3.188, 0.002, 3.682], [3.188, 8.433, 3.682], [3.188, 5.196, 3.682], [3.188, 3.239, 3.682], [6.377, 0.002, 3.682], [6.377, 8.433, 3.682], [6.377, 5.196, 3.682], [6.377, 3.239, 3.682], [1.589, 7.79, 4.598], [1.587, 5.836, 4.612], [1.601, 2.601, 4.586], [1.599, 0.643, 4.592], [4.778, 7.79, 4.598], [4.775, 5.836, 4.612], [4.789, 2.601, 4.586], [4.787, 0.643, 4.592], [1.624, 10.385, 6.416], [4.812, 10.385, 6.416], [4.832, 3.246, 6.421], [1.644, 3.246, 6.421], [4.744, 5.202, 6.454], [1.556, 5.202, 6.454], [4.743, 8.43, 6.453], [1.555, 8.43, 6.453], [0.04, 0.641, 7.329], [3.229, 0.641, 7.329], [3.251, 2.602, 7.318], [0.063, 2.602, 7.318], [6.321, 5.841, 7.392], [3.133, 5.841, 7.392], [6.327, 7.79, 7.367], [3.139, 7.79, 7.367], [0.1, 10.408, 9.153], [3.288, 10.408, 9.153], [3.359, 3.252, 9.144], [0.17, 3.252, 9.144], [6.235, 5.196, 9.241], [3.047, 5.196, 9.241], [3.069, 8.446, 9.234], [6.257, 8.446, 9.234], [1.728, 0.698, 10.051], [4.917, 0.697, 10.052], [1.792, 2.667, 10.078], [4.98, 2.667, 10.078], [1.446, 7.756, 10.129], [4.635, 7.756, 10.129], [1.387, 5.82, 10.216], [4.576, 5.82, 10.215], [5.615, 3.724, 11.632], [2.427, 3.724, 11.632], [5.068, 0.175, 11.88], [1.879, 0.175, 11.88], [1.098, 8.6, 11.868], [4.287, 8.6, 11.868], [0.967, 4.934, 12.13], [4.156, 4.934, 12.13], [0.328, 1.045, 12.433], [3.516, 1.044, 12.433], [5.765, 6.058, 12.583], [2.576, 6.058, 12.582], [2.557, 7.927, 13.199], [5.745, 7.927, 13.199], [2.272, 9.838, 13.877], [5.461, 9.838, 13.878], [0.813, 4.132, 13.962], [4.002, 4.132, 13.962], [3.818, 0.648, 14.393], [0.629, 0.648, 14.392], [4.135, 7.515, 14.307], [0.947, 7.515, 14.307], [5.458, 1.825, 14.711], [2.269, 1.825, 14.711], [5.573, 3.748, 15.147], [2.385, 3.748, 15.147], [5.637, 5.651, 15.694], [2.449, 5.65, 15.696], [3.972, 10.288, 16.16], [0.783, 10.288, 16.16], [4.054, 6.808, 16.122], [0.865, 6.808, 16.121], [3.981, 3.345, 16.315], [0.792, 3.345, 16.315], [5.632, 7.962, 16.584], [2.444, 7.961, 16.585], [5.58, 9.829, 17.261], [2.392, 9.829, 17.261], [5.583, 1.362, 17.768], [2.395, 1.362, 17.766], [4.01, 6.048, 17.913], [0.819, 6.048, 17.913], [3.991, 2.534, 18.131], [0.804, 2.533, 18.131], [3.982, 9.396, 18.391], [0.794, 9.396, 18.392], [5.59, 3.704, 18.511], [2.4, 3.706, 18.507], [5.599, 5.618, 19.04], [2.407, 5.619, 19.039], [5.566, 7.474, 19.725], [2.377, 7.478, 19.718], [4.002, 1.708, 19.936], [0.819, 1.705, 19.935], [3.962, 8.615, 20.186], [0.775, 8.615, 20.187], [4.002, 5.192, 20.142], [0.828, 5.193, 20.153], [5.563, 9.767, 20.606], [2.376, 9.769, 20.609], [5.602, 1.298, 21.094], [2.413, 1.303, 21.103]]}, "structure_relaxed_in_r2scan": {"lattice_angstrom": [[6.377, 0.0, 0.0], [0.0, 10.388, 0.0], [1.666, -3.793, 36.212]], "species": ["O", "O", "O", "O", "Os", "Os", "O", "O", "O", "O", "Os", "Os", "O", "O", "O", "O", "Os", "Os", "O", "O", "Ga", "O", "Ga", "O", "Ga", "N", "N", "Ga", "N", "N", "Ga", "Ga", "N", "Ga", "Ga", "N", "N", "N", "Ga", "Ga", "Ga", "N", "N", "Ga", "N", "N", "Ga", "Ga", "N", "N", "N", "Ga", "Ga", "N", "Ga", "Ga", "Ga", "N", "Ga", "N", "Ga", "N", "Ga", "N", "Ga", "N", "Ga", "N", "Ga", "N", "Ga", "N", "Ga", "N", "Ga", "N", "Ga", "N", "Ga", "N", "Ga", "N", "Ga", "N", "Ga", "N", "Ga", "N", "Ga", "N", "Ga", "N", "Ga", "N", "Ga", "N", "Ga", "N", "Ga", "N", "Ga", "N", "Ga", "N", "Ga", "N", "Ga", "N", "Ga", "N", "Ga", "N", "Ga", "N", "Ga", "N", "Ga", "N", "Ga", "N", "Ga", "Ga", "N", "N", "Ga", "Ga", "N", "N", "N", "N", "Ga", "Ga", "N", "N", "Ga", "Ga", "Ga", "Ga", "N", "N", "Ga", "Ga", "N", "N", "N", "N", "Ga", "Ga", "Ga", "Ga", "N", "N", "O", "O", "Ga", "Ga", "O", "O", "Os", "Os", "O", "O", "O", "O", "Os", "Os", "O", "O", "O", "O", "Os", "Os", "O", "O", "O", "O", "Os", "Os", "O", "O", "O", "O", "Os", "Os", "O", "O", "O", "O", "Os", "Os", "O", "O", "O", "O", "Os", "Os", "O", "O", "O", "O", "Os", "Os", "O", "O", "O", "O", "Os", "Os", "O", "O", "O", "O", "Os", "Os"], "cartesian_positions_angstrom": [[4.006, 6.994, -14.796], [0.815, 6.989, -14.771], [2.262, 1.2, -14.278], [5.455, 1.206, -14.28], [2.443, 8.145, -14.424], [5.602, 8.153, -14.395], [5.528, 4.656, -14.018], [2.337, 4.654, -14.017], [3.988, 9.297, -13.873], [0.813, 9.239, -13.612], [3.854, 0.773, -13.162], [0.666, 0.848, -13.129], [3.803, 2.656, -12.601], [0.611, 2.696, -12.612], [2.579, 7.426, -12.537], [5.816, 7.403, -12.533], [2.218, 3.814, -12.233], [5.427, 3.834, -12.224], [5.404, 0.381, -11.951], [2.217, 0.377, -11.927], [1.017, 8.134, -11.916], [0.676, 5.005, -11.759], [4.207, 7.206, -11.733], [3.983, 5.269, -11.685], [4.911, 10.299, -10.201], [4.982, 3.257, -10.149], [1.803, 3.226, -10.14], [1.738, 10.425, -10.127], [4.596, 8.316, -10.142], [1.404, 8.471, -10.091], [1.432, 5.111, -9.974], [4.632, 5.094, -9.848], [0.107, 0.612, -9.25], [0.158, 2.568, -9.303], [3.363, 2.558, -9.304], [3.354, 0.598, -9.24], [6.245, 5.858, -9.117], [3.011, 5.869, -9.121], [6.218, 7.786, -9.152], [3.019, 7.809, -9.145], [0.04, 10.399, -7.381], [0.061, 3.219, -7.399], [3.251, 3.218, -7.402], [3.241, 10.399, -7.368], [6.323, 8.442, -7.34], [3.133, 8.446, -7.335], [6.34, 5.167, -7.295], [3.128, 5.168, -7.298], [1.636, 0.638, -6.461], [4.827, 0.641, -6.449], [4.737, 5.83, -6.419], [1.644, 2.593, -6.469], [4.833, 2.596, -6.464], [1.549, 5.836, -6.402], [4.738, 7.789, -6.423], [1.547, 7.795, -6.418], [4.788, 0.006, -4.602], [4.775, 8.436, -4.597], [4.777, 5.186, -4.582], [4.791, 3.233, -4.613], [1.598, 0.009, -4.605], [1.586, 8.44, -4.594], [1.589, 5.184, -4.575], [1.603, 3.231, -4.614], [3.188, 7.792, -3.682], [3.188, 5.836, -3.682], [3.188, 2.599, -3.682], [3.188, 0.642, -3.682], [6.377, 7.792, -3.682], [6.377, 5.836, -3.682], [6.377, 2.599, -3.682], [6.377, 0.642, -3.682], [6.377, 0.002, -1.841], [6.377, 8.433, -1.841], [6.377, 5.196, -1.841], [6.377, 3.239, -1.841], [3.188, 0.002, -1.841], [3.188, 8.433, -1.841], [3.188, 5.196, -1.841], [3.188, 3.239, -1.841], [4.783, 7.792, -0.92], [4.783, 5.836, -0.92], [4.783, 2.599, -0.92], [4.783, 0.642, -0.92], [1.594, 7.792, -0.92], [1.594, 5.836, -0.92], [1.594, 2.599, -0.92], [1.594, 0.642, -0.92], [1.594, 0.002, 0.92], [1.594, 8.433, 0.92], [1.594, 5.196, 0.92], [1.594, 3.239, 0.92], [4.783, 0.002, 0.92], [4.783, 8.433, 0.92], [4.783, 5.196, 0.92], [4.783, 3.239, 0.92], [6.377, 7.792, 1.841], [6.377, 5.836, 1.841], [6.377, 2.599, 1.841], [6.377, 0.642, 1.841], [3.188, 7.792, 1.841], [3.188, 5.836, 1.841], [3.188, 2.599, 1.841], [3.188, 0.642, 1.841], [3.188, 0.002, 3.682], [3.188, 8.433, 3.682], [3.188, 5.196, 3.682], [3.188, 3.239, 3.682], [6.377, 0.002, 3.682], [6.377, 8.433, 3.682], [6.377, 5.196, 3.682], [6.377, 3.239, 3.682], [1.588, 7.79, 4.605], [1.586, 5.836, 4.605], [1.601, 2.603, 4.595], [1.6, 0.645, 4.588], [4.777, 7.79, 4.605], [4.775, 5.836, 4.605], [4.789, 2.603, 4.595], [4.788, 0.645, 4.588], [1.626, 10.391, 6.422], [4.814, 10.391, 6.422], [4.835, 3.25, 6.423], [1.646, 3.25, 6.423], [4.741, 5.206, 6.458], [1.552, 5.206, 6.458], [4.739, 8.437, 6.447], [1.551, 8.437, 6.447], [0.043, 0.65, 7.326], [3.231, 0.65, 7.326], [3.252, 2.61, 7.336], [0.064, 2.61, 7.336], [6.318, 5.847, 7.383], [3.13, 5.847, 7.383], [6.322, 7.797, 7.373], [3.134, 7.797, 7.373], [0.105, 10.418, 9.159], [3.294, 10.418, 9.159], [3.371, 3.266, 9.152], [0.182, 3.266, 9.152], [6.233, 5.214, 9.253], [3.045, 5.214, 9.253], [3.056, 8.46, 9.224], [6.244, 8.461, 9.224], [1.734, 0.709, 10.05], [4.922, 0.709, 10.051], [1.809, 2.684, 10.109], [4.997, 2.684, 10.109], [1.431, 7.764, 10.131], [4.62, 7.764, 10.132], [1.393, 5.841, 10.19], [4.582, 5.841, 10.19], [5.633, 3.754, 11.643], [2.444, 3.753, 11.642], [5.084, 0.163, 11.878], [1.896, 0.163, 11.877], [1.055, 8.591, 11.859], [4.244, 8.593, 11.859], [0.962, 4.944, 12.133], [4.15, 4.944, 12.133], [0.349, 1.028, 12.427], [3.536, 1.028, 12.427], [5.78, 6.077, 12.559], [2.592, 6.076, 12.559], [2.54, 7.925, 13.173], [5.728, 7.923, 13.172], [2.262, 9.838, 13.855], [5.45, 9.84, 13.853], [0.806, 4.117, 13.944], [3.996, 4.117, 13.944], [3.813, 0.642, 14.394], [0.625, 0.641, 14.394], [4.116, 7.507, 14.27], [0.927, 7.506, 14.27], [5.452, 1.808, 14.702], [2.264, 1.809, 14.703], [5.572, 3.729, 15.108], [2.383, 3.732, 15.11], [5.632, 5.63, 15.646], [2.444, 5.63, 15.647], [3.99, 10.246, 16.128], [0.802, 10.246, 16.128], [4.05, 6.79, 16.072], [0.861, 6.79, 16.072], [3.978, 3.33, 16.285], [0.79, 3.33, 16.285], [5.636, 7.939, 16.544], [2.448, 7.938, 16.542], [5.591, 9.796, 17.22], [2.403, 9.796, 17.22], [5.591, 1.334, 17.699], [2.404, 1.334, 17.7], [4.006, 6.018, 17.854], [0.815, 6.017, 17.854], [3.997, 2.505, 18.079], [0.808, 2.503, 18.08], [3.993, 9.366, 18.356], [0.805, 9.367, 18.357], [5.59, 3.671, 18.476], [2.401, 3.674, 18.472], [5.596, 5.591, 18.985], [2.404, 5.588, 18.985], [5.57, 7.444, 19.669], [2.38, 7.441, 19.666], [4.008, 1.673, 19.871], [0.826, 1.67, 19.87], [3.97, 8.581, 20.143], [0.782, 8.582, 20.143], [3.998, 5.168, 20.084], [0.816, 5.168, 20.091], [5.571, 9.743, 20.563], [2.384, 9.738, 20.563], [5.607, 1.272, 21.042], [2.419, 1.265, 21.04]]}}], "notes_on_the_results": {"notes": ["the search could add or remove atoms at the chemical potentials given, as if from a reservoir, and the interface energy includes what that gained; had the two crystals been their only source, with pure elements left over, the same cells would give 1.03 J/m², or less if those elements reacted in turn"]}, "run_times": ["structure search with the learned potential PET-MAD, 2 runs (198 to 214 atoms): 1,282 to 1,347 s each on 16 vCPUs (AMD EPYC).", "r²SCAN relaxation in our DFT code (214 atoms): 394 s on 16 vCPUs (AMD EPYC).", "r²SCAN single point in our DFT code (214 atoms): 1,256 s on 16 vCPUs (AMD EPYC)."]}